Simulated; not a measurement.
{"formula": "Nb2V5W2", "space_group": "P-1", "property": "relaxed structure and formation energy", "method": {"name": "r²SCAN", "program": "dft", "known_error": "On magnetic metals in our tests, it missed measured formation enthalpies by 0.08 eV per atom and volumes by 2% on average. Its competing phases and elements may have used any of our builds. Put on one zero, their energies agreed within 0.13 meV per atom in nine of ten, but about one magnetic run in fifty ended in another state."}, "notes": ["A learned potential took the relaxation's first steps, and DFT finished it. No distortion of lower symmetry was looked for, except any that an order of spins or orbitals brings, so the crystal may be unstable against one.", "The values with spin–orbit coupling rest on a further run, with no atom moved and the spins started along c. All the others leave it out.", "The hull is built from a list of measured and predicted phases of these elements, in the same method. Most of those were relaxed by a learned potential and then loosely by DFT, which in a few left the potential's cell as it was.", "In our tests the cohesive energies of 22 transition metals missed by 0.4 eV per atom on average, and a compound carries its elements' errors in proportion.", "The states at the Fermi level are averaged over about 0.1 eV.", "A label such as V1 counts that element's sites, in the structure's order.", "The formation energy is relative to bcc Nb, bcc V and bcc W.", "Our list of phases has no other structure of this formula, so none was compared.", "r²SCAN can give a metal moments that are too large, or that the real one lacks, and can choose the wrong order."], "structure": {"cell": {"a": 2.714, "b": 6.765, "c": 7.545, "alpha": 80.1, "beta": 89.93, "gamma": 82.62}, "sites": [["Nb", "2i", 0.2231, 0.3305, 0.1139], ["V", "1a", 0, 0, 0], ["V", "2i", 0.1105, 0.662, 0.5468], ["V", "2i", 0.4445, 0.665, 0.2357], ["W", "2i", 0.3321, 0.0068, 0.6651]], "relaxed_in": "r²SCAN", "before_relaxation": {"source": "a calculated one from the Alexandria database", "space_group": "P-1", "cell": {"a": 2.725, "b": 6.778, "c": 7.568, "alpha": 80.58, "beta": 89.81, "gamma": 82.79}, "sites": [["Nb", "2i", 0.222, 0.3297, 0.1135], ["V", "1a", 0, 0, 0], ["V", "2i", 0.1126, 0.6612, 0.5473], ["V", "2i", 0.4442, 0.665, 0.2344], ["W", "2i", 0.3306, 0.0078, 0.6656]]}}, "values": {"formation_energy_eV_per_atom": 0.013, "energy_above_hull_meV_per_atom": 99, "cohesive_energy_eV_per_atom": 5.78, "band_gap_eV": 0.0, "states_at_fermi_level_per_eV_per_atom": 1.03, "unenhanced_sommerfeld_coefficient_mJ_per_K2_per_mol_of_atoms": 2.42, "density_g_per_cm3": 9.92, "volume_Å3_per_atom": 15.03, "magnetic_order": "antiferromagnetic", "kind_of_order_is_decided_in_this_method": true, "net_moment_μB_per_formula_unit": 0.0, "formation_energy_with_spin_orbit_eV_per_atom": 0.019, "band_gap_with_spin_orbit_eV": 0.0, "states_at_fermi_level_with_spin_orbit_per_eV_per_atom": 1.03, "dimensions_of_bonding": 3, "is_polar": false, "nearest_neighbours_Å": {"V–V": 2.51, "V–W": 2.6, "Nb–V": 2.67}, "neighbours": {"Nb": "8 V at 2.67 to 3.20 Å, 4 Nb (2 at 2.71, 1 at 2.76 and 1 at 3.16 Å) and 2 W at 2.73 and 3.13 Å", "V1": "4 Nb (2 at 2.67 and 2 at 3.10 Å), 4 W (2 at 2.68 and 2 at 3.10 Å) and 6 V (2 at 2.71, 2 at 2.77 and 2 at 3.17 Å)", "V2": "8 V at 2.51 to 3.08 Å, 4 W at 2.67 to 3.19 Å and 2 Nb at 2.72 and 3.15 Å", "V3": "8 V at 2.51 to 3.17 Å, 2 W at 2.60 and 3.05 Å and 4 Nb (2 at 2.72 to 2.78 and 2 at 3.15 to 3.20 Å)", "W": "8 V at 2.60 to 3.19 Å, 4 W (1 at 2.66, 2 at 2.71 and 1 at 3.10 Å) and 2 Nb at 2.73 and 3.13 Å"}, "lowest_mixture_of_other_formulas": [{"formula": "Nb2V3W", "space_group": "R-3m", "share_of_atoms": 0.476, "formation_energy_eV_per_atom": -0.089, "structure_is_from": "Alexandria"}, {"formula": "NbV4W", "space_group": "F-43m", "share_of_atoms": 0.381, "formation_energy_eV_per_atom": -0.08, "structure_is_from": "OQMD"}, {"formula": "V4W5", "space_group": "C2/m", "share_of_atoms": 0.143, "formation_energy_eV_per_atom": -0.09, "structure_is_from": "OQMD"}], "energy_above_that_mixture_meV_per_atom": 99}, "run_times": {"relaxation_and_ground_state": ["The learned potential PET-OMat, first guess at the structure, which DFT may not use (9 atoms): 9 s on 4 vCPUs (AMD EPYC).", "r²SCAN single point (9 atoms, 72 k-points, spin-polarised): 53 s on 4 vCPUs (Intel Xeon).", "r²SCAN single point, 42 runs: from 9 s (9 atoms, 280 k-points, light settings) to 2.2 min (18 atoms, 140 k-points, spin-polarised, light settings) on 16 vCPUs, summing to 45 min.", "r²SCAN relaxation (9 atoms, 320 k-points, spin-polarised, 11 steps): 15 min on 16 vCPUs (Intel Xeon).", "r²SCAN single point, 3 runs (18 atoms, spin-polarised, light settings): from 2.6 min (144 k-points) to 8.0 min (160 k-points) on 16 vCPUs (Intel Xeon), summing to 14 min.", "r²SCAN relaxation, 4 runs (spin-polarised): from 75 s (18 atoms, 168 k-points, 6 steps) to 3.7 min (18 atoms, 360 k-points, 5 steps) on 16 vCPUs, summing to 11 min.", "r²SCAN single point with band energies, 2 runs (18 atoms, 360 k-points, bands at 227 k-points, spin-polarised): 78 s to 2.3 min each on 16 vCPUs.", "r²SCAN single point with density of states (18 atoms, 72 k-points, 576-point k-mesh for the density of states, spin-polarised): 40 s on 16 vCPUs (Intel Xeon).", "r²SCAN+SOC single point with density of states (18 atoms, 72 k-points, 576-point k-mesh for the density of states): 7.4 min on 16 vCPUs (Intel Xeon).", "Together these used 26 vCPU-hours."]}}